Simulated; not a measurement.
{"formula": "MgTiO3", "space_group": "R-3", "property": "the optical frequencies, with the atoms that move in each", "method": {"name": "lattice dynamics at Γ, starting from the crystal as relaxed in PBE+D3", "program": "our DFT code", "run_in": "PBE+D3", "as_run": ["Our DFT code calculated the vibrations at Γ by perturbation theory in PBE+D3, for the relaxed crystal."], "in_general": "The harmonic frequencies at the zone centre of the primitive cell are calculated in the ground state's own method and magnetic order, for a metal or an insulator. They leave out the longitudinal shift, anharmonicity and the rest of the zone, so they can't show that a crystal is stable. Against 15 or more crystals' measurements, r²SCAN's and HSE06's highest frequency was typically 2 or 3% off, more if soft. Our DFT code gives the force constants, or VASP the forces on displaced atoms, from which our own scripts take them. The scripts impose the crystal's symmetry and the acoustic sum rule, and find the modes."}, "notes": ["Our DFT code calculated the vibrations at Γ by perturbation theory in PBE+D3, for the relaxed crystal."], "values": {"lowest_optical_vibration_at_Γ_in_cm⁻¹": 222, "highest_vibration_at_Γ_without_the_longitudinal_shift_in_cm⁻¹": 705}, "structure": {"cell": {"a": 5.062, "c": 13.88}, "sites": [["Mg", "6c", 0, 0, 0.1451], ["Ti", "6c", 0, 0, 0.3565], ["O", "18f", 0.0176, 0.3713, 0.9198]], "relaxed_in": "PBE+D3", "starting_structure": "a measured one from the Crystallography Open Database"}, "notes_on_the_results": {"notes": ["Optical vibrations at Γ in cm⁻¹, each with the element that has the largest share of its kinetic energy: 222 (76% Ti), 259 (×2, 47% O), 277 (×2, 86% O), 297 (72% Mg), 300 (58% O), 313 (×2, 51% Ti), 320 (×2, 56% Mg), 344 (×2, 62% Mg), 389 (95% O), 404 (44% O), 436 (×2, 92% O), 477 (×2, 63% O), 482 (98% O), 493 (65% O), 545 (×2, 85% O), 640 (×2, 84% O), 699 (93% O), 705 (98% O). In a polar crystal these are the transverse frequencies.", "Each element's frequency in cm⁻¹, if one of its atoms moved in every primitive cell, all in step, with the other atoms held, as a root mean square over sites and directions: Mg 318, Ti 347 and O 462. The root mean square of all the frequencies at Γ, with the three acoustic ones as zero, is 415 cm⁻¹."]}, "run_times": {"this_calculation": ["Our DFT code, PBE+D3 DFPT Γ-point phonons with their ground state (10 atoms, 98 k-points): 26 s on 16 vCPUs (Intel Xeon)."]}}